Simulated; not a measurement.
{"formula": "Ca4Al6O12Te", "space_group": "I-43m", "property": "piezoelectric response", "method": {"name": "r²SCAN, from the Berry phases and stresses of strained cells, the Born charges and the vibrations at Γ, at 0 K", "program": "dft", "known_error": "In our tests of r²SCAN on three crystals like wurtzite, d₃₃ was 2 to 20% from the measured one, and a soft crystal's coefficients, or those whose electrons' and atoms' parts largely cancel, can be much further off."}, "notes": ["The coefficients are the independent ones of one domain, in Voigt's notation, with x along a and y in the plane of a and b. e is for a held strain, and d for a free crystal.", "The values leave out spin–orbit coupling.", "The remaining notes are on the crystal's structure and ground state.", "The gap in r²SCAN is typically 20 to 30% too narrow, by our tests.", "With spin–orbit coupling a gap in r²SCAN is usually too narrow, so it needn't be nearer the real one than the gap without."], "structure": {"cell": {"a": 9.16}, "sites": [["Ca", "8c", 0.1968, 0.1968, 0.1968], ["Al", "12d", 0.25, 0.5, 0], ["O", "24g", 0.1504, 0.1504, 0.4372], ["Te", "2a", 0, 0, 0]], "relaxed_in": "r²SCAN", "starting_structure": "a calculated one from the Materials Project"}, "values": {"largest_longitudinal_e_C_per_m2": 0.63, "largest_longitudinal_d_pC_per_N": 7.9, "largest_shear_d_pC_per_N": 13.8, "size_of_hydrostatic_d_pC_per_N": 0.0, "largest_longitudinal_g_mV_m_per_N": 96.2, "largest_thickness_coupling_k2_percent": 3.5, "largest_shear_thickness_coupling_k2_percent": 9.1, "largest_clamped_film_e31f_C_per_m2": 0.61, "largest_harvesting_figure_GPa": 4.7, "e_C_per_m2": {"e14": 0.55}, "d_pC_per_N": {"d14": 13.8}, "elastic_constants_GPa": {"C11": 122, "C12": 80.0, "C44": 39.6}}, "ground_state": {"method": "r²SCAN", "program": "dft", "energy_above_hull_meV_per_atom": 0, "magnetic_order": "none"}, "notes_on_the_results": {"notes": ["The longitudinal e is largest in size along [111], at +0.63 C/m². Of that, −0.06 comes from the electrons with the atoms held, and +0.69 from the atoms' shifts.", "A plate's most nearly longitudinal thickness vibration has a coupling k² of up to 3.5%, with the plate's normal along [111]. Along it, the static permittivity with the cell held is 8.5, and the stiffness against stretching is 147 GPa. A shear thickness vibration's k² is up to 9.1%, with the normal along [110].", "In a film that its substrate holds in the plane, the transverse coefficient e₃₁,f, which is the charge on its faces for a stretch in the plane, is up to 0.61 C/m² in size, with the film's normal along (x, y, z) = (0.56, 0.56, 0.61). The harvesting figure e₃₁,f²/ε is up to 4.7 GPa, with the normal along (x, y, z) = (0.56, 0.56, 0.61), where the film's relative permittivity is 8.8.", "In size, the largest longitudinal d is 7.9 pC/N, along [111]. The largest voltage coefficient g of a plate with electrodes on its faces, which is d over the free crystal's permittivity, both along its normal, is 96.2 mV m/N, along [111]. The largest shear coefficient of any cut is 13.8 pC/N in size, with the field along [001], and the shear in the plane normal to the field. The crystal isn't polar, so an equal pressure on all sides gives no polarisation."]}, "run_times": {"this_property": ["r²SCAN DFPT Γ-point phonons, permittivity and Born charges with their ground state (23 atoms, 3×3×3 k-mesh, 4×4×4 k-mesh for the field's response in a reduced basis): 2.4 min on 16 vCPUs (AMD EPYC).", "r²SCAN single point with Berry-phase polarisation, 3 runs (23 atoms, 4×4×4 k-mesh): 17 to 30 s each on 4 vCPUs (AMD EPYC), summing to 75 s.", "Together these used 44 vCPU-minutes."]}}